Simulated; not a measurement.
{"formula": "LaMgZn2Al", "space_group": "I-4m2", "property": "plasma frequency and Fermi velocity", "method": {"name": "r²SCAN", "program": "The DFT code and BoltzTraP2 26.3.1", "known_error": "In our tests on 28 metals, its plasma frequencies missed the measured ones by 13% in the median and were mostly too high, most of all in the magnets Fe and FeSn, at 1.7 and 2.6 times the measured."}, "notes": ["BoltzTraP2 interpolated the bands from 180 irreducible k-points. The sums over the Fermi surface are at 300 K, without spin–orbit coupling. The plasma frequency is Drude's, unscreened. All electrons are taken to have one mean free path λ, which isn't calculated. Correlations that make electrons heavier are left out."], "values": {"plasma_frequency_eV": 4.6, "rms_fermi_velocity_1e5_m_per_s": 6.02, "resistivity_times_mean_free_path_1e-16_ohm_m2": 14.9, "lowest_plasma_frequency_eV": 4.59, "highest_plasma_frequency_eV": 4.62, "resistivity_times_mean_free_path_along_best_axis_1e-16_ohm_m2": 14.6, "resistivity_times_mean_free_path_along_worst_axis_1e-16_ohm_m2": 15.5}, "structure": {"cell": {"a": 4.364, "c": 11.132}, "sites": [["La", "2a", 0, 0, 0], ["Mg", "2c", 0, 0.5, 0.25], ["Zn", "4e", 0, 0, 0.3888], ["Al", "2d", 0, 0.5, 0.75]], "relaxed_in": "r²SCAN", "starting_structure": "a calculated one from the Alexandria database"}, "ground_state": {"method": "r²SCAN", "program": "dft", "energy_above_hull_meV_per_atom": 8, "magnetic_order": "none"}, "notes_on_the_results": {"notes": ["The plasma frequency is 4.59 eV in the ab plane and 4.62 along c, with a root mean square of 4.60. On their own k-mesh, these sums have 0.47 states per eV and atom at the Fermi level.", "The resistivity times λ is 14.6 × 10⁻¹⁶ Ω m² in the ab plane and 15.5 along c, with a harmonic mean of 14.9."]}, "run_times": {"this_property": ["r²SCAN single point with band energies, 3 runs (5 atoms, 400 k-points): from 13 s (bands at 89 k-points) to 27 s (bands at 320 k-points) on 4 vCPUs (AMD EPYC), summing to 57 s.", "BoltzTraP2, band interpolation and Boltzmann transport, 2 runs (5 atoms, 5 bands): 8 s (89 irreducible k-points) and 9 s (180 irreducible k-points) on 4 vCPUs (AMD EPYC).", "Together these used 4.9 vCPU-minutes."]}}